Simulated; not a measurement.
{"formula": "BaFeIrAs2", "space_group": "I-4m2", "property": "Mössbauer parameters", "of": {"nucleus": "193Ir"}, "method": {"name": "r²SCAN", "program": "dft", "known_error": "These runs use the DFT code's usual PAW data, as the ground state did."}, "notes": ["The hyperfine field rests on the calculated magnetic order, leaves out its orbital and dipolar parts, which can be as large, and isn't given as a value. It has hardly been tested at this nucleus, and may be several times off.", "Spin–orbit coupling is left out, which can move the gradients at and beside Ir. In our tests it moved some heavy elements' by next to nothing, and Bi's in Bi₂Se₃ by over half.", "The gradients are those of the magnetic state, whose order, uneven filling of the orbitals or slight distortion can give a site a gradient or an asymmetry that the structure's symmetry forbids.", "The remaining notes are on the crystal's structure and ground state.", "r²SCAN puts the magnetic metals Cr, Fe and Co too low in energy beside many of their compounds, so one that has been made can seem unstable, most of all where that element is among its competing phases.", "r²SCAN can give a metal moments that are too large, or that the real one lacks, and can choose the wrong order."], "structure": {"cell": {"a": 4.046, "c": 13.026}, "sites": [["Ba", "2a", 0, 0, 0], ["Fe", "2c", 0, 0.5, 0.25], ["Ir", "2d", 0, 0.5, 0.75], ["As", "4e", 0, 0, 0.3557]], "relaxed_in": "r²SCAN", "starting_structure": "a calculated one, made by putting other elements into a structure from the Materials Project or the Crystallography Open Database and relaxing it with the learned potential PET-OMat"}, "values": {"sites": {"Ir": {"isomer_shift_mm_per_s": -0.55, "quadrupole_splitting_mm_per_s": 1.25, "Vzz_1e21_V_per_m2": 8.08, "asymmetry": 0.07, "Vzz_axis": "along c", "contact_hyperfine_field_T": null}}}, "ground_state": {"method": "r²SCAN", "program": "dft", "energy_above_hull_meV_per_atom": 62, "magnetic_order": "antiferromagnetic"}, "notes_on_the_results": {"notes": ["The parameters are for atoms at rest. Velocities are for the γ ray of 73 keV. The splitting has the sign of eQVzz, for the ground level's tabulated quadrupole moment Q of +751 mb (Stone, IAEA, INDC(NDS)-0833, 2021).", "At Ir the calculation gives a contact hyperfine field of size 1.3 T.", "By Löwdin's projections in the DFT code, Ir's d orbitals hold 8.13 electrons, and dxy + dx²−y² − (dxz + dyz)/2 − dz² is −0.02, with z along the axis of Vzz. These counts move charge from anions to cations, so they compare only between sites with like neighbours, and to about 0.03 electron. A positive imbalance makes Vzz more positive, but uneven p orbitals, which aren't counted, often outweigh it.", "The isomer shift is against Ir metal, from the density at the nucleus by a straight line that is fitted to the measured shifts of 7 sites. So few sites make the known error itself unsure, and five of them are complex ions, which we calculated in salts of our own choice."]}, "run_times": {"this_property": ["r²SCAN single point with electric field gradients (10 atoms, 1,792 k-points, spin-polarised): 3.6 min on 16 vCPUs (Intel Xeon).", "r²SCAN single point with electric field gradients on a coarser k-mesh as a check (10 atoms, 864 k-points, spin-polarised): 1.7 min on 16 vCPUs (Intel Xeon).", "r²SCAN single point (10 atoms, 420 k-points, spin-polarised): 61 s on 16 vCPUs (AMD EPYC).", "Together these used 1.7 vCPU-hours."]}}